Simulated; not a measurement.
{"formula": "CuPN2", "space_group": "I-42d", "property": "Raman spectrum", "method": {"name": "harmonic modes at Γ, from force constants, Born charges and Raman tensors by perturbation theory in r²SCAN, with Placzek's formula for a powder's areas at 532 nm and 300 K, off resonance", "program": "The DFT code, with our own scripts for the modes, their symmetries and their areas", "known_error": "In our tests on 40 insulators, half of 110 measured Raman lines were met within 1.4%, and nine in ten within 7%; the line of largest area was the one that is measured strongest in 8 of 10 crystals (whose spectra we took from memory), and no efficiency was set against a measured one."}, "notes": ["Strongest means of largest area. Widths aren't calculated, and a narrow line may stand taller.", "Only a few kinds of bond are examined in naming a mode's motion, so it may also stretch others.", "The remaining notes are on the crystal's structure and ground state.", "The gap in r²SCAN is typically 20 to 30% too narrow, by our tests."], "caution": "Some of these results are doubtful; see the notes after them.", "structure": {"cell": {"a": 4.461, "c": 7.692}, "sites": [["Cu", "4a", 0, 0, 0], ["P", "4b", 0, 0, 0.5], ["N", "8d", 0.3341, 0.25, 0.125]], "relaxed_in": "r²SCAN", "starting_structure": "a calculated one from the Materials Project"}, "values": {"lines_allowed_by_symmetry": 13, "strongest_line_cm-1": 607, "strongest_line_percent_of_area": 71, "strongest_line_efficiency_1e-9_per_cm_per_sr": 1100, "total_efficiency_1e-9_per_cm_per_sr": 1500, "lines": [{"frequency_cm-1": 116, "symmetry": "B1", "area_percent_of_strongest": "<1", "kinetic_energy_and_motion": "Cu 100%"}, {"frequency_cm-1": 119, "symmetry": "E", "area_percent_of_strongest": "<1", "kinetic_energy_and_motion": "Cu 95%"}, {"frequency_cm-1": 154, "symmetry": "B2", "area_percent_of_strongest": 2, "kinetic_energy_and_motion": "Cu 48%, P 33%, N 20%"}, {"frequency_cm-1": 202, "symmetry": "E", "area_percent_of_strongest": "<1", "kinetic_energy_and_motion": "Cu 48%, P 31%, N 21%"}, {"frequency_cm-1": 410, "symmetry": "E", "area_percent_of_strongest": 10, "kinetic_energy_and_motion": "N 93%"}, {"frequency_cm-1": 515, "symmetry": "E", "area_percent_of_strongest": 16, "kinetic_energy_and_motion": "P 64%, N 35%"}, {"frequency_cm-1": 521, "symmetry": "B2", "area_percent_of_strongest": 4, "kinetic_energy_and_motion": "N 76%, P 24%"}, {"frequency_cm-1": 606, "symmetry": "B1", "area_percent_of_strongest": 5, "kinetic_energy_and_motion": "N 59%, P 41%"}, {"frequency_cm-1": 607, "symmetry": "A1", "area_percent_of_strongest": 100, "kinetic_energy_and_motion": "N 100%"}, {"frequency_cm-1": 722, "symmetry": "B1", "area_percent_of_strongest": 1, "kinetic_energy_and_motion": "P 59%, N 41%; stretches P–N"}, {"frequency_cm-1": 751, "symmetry": "E", "area_percent_of_strongest": "<1", "kinetic_energy_and_motion": "P 58%, N 42%; stretches P–N"}, {"frequency_cm-1": 978, "symmetry": "E", "area_percent_of_strongest": "<1", "kinetic_energy_and_motion": "N 83%, P 17%; stretches P–N"}, {"frequency_cm-1": 986, "symmetry": "B2", "area_percent_of_strongest": "<1", "kinetic_energy_and_motion": "N 82%, P 18%; stretches P–N"}], "optical_modes_by_where_symmetry_allows_them": {"Raman": "A1 + 3B1", "Raman and infrared": "3B2 + 6E", "neither Raman nor infrared": "2A2"}, "mean_electronic_permittivity": 6.07}, "ground_state": {"method": "r²SCAN", "program": "dft", "energy_above_hull_meV_per_atom": 16, "magnetic_order": "none"}, "notes_on_the_results": {"notes": ["In the vibration at 607 cm⁻¹, with the largest move of an atom taken as 0.1 Å, the first-order changes of length include +0.04 Å for P–N (1.65 Å long) and −0.07 Å for Cu–N (2.09 Å long).", "With a least direct gap of only 2.38 eV in r²SCAN, the Raman strengths are rough, and in our test a gap of 1.2 eV gave ZnO the wrong strongest line. They grow fast as a gap narrows, so any error in the gap shows in them, and a laser of 2.33 eV that is near the real gap, or above it, gives other strengths, by resonance.", "Polar modes are given at their transverse frequencies, with only the Raman area that is scattered within about 15 cm⁻¹ of those. Their longitudinal and oblique waves scatter at other frequencies, up to 1113 cm⁻¹, and are left out of the lines, the total and the shares.", "A separate calculation of its harmonic spectrum, by frozen waves, found no imaginary mode at its own wavevectors."]}, "run_times": {"this_property": ["r²SCAN DFPT Γ-point phonons, permittivity and Born charges with their ground state (8 atoms, 200 k-points, further k-points of its own for the field's response): 14 s on 16 vCPUs (AMD EPYC).", "r²SCAN DFPT Raman tensors and χ⁽²⁾ with their ground state (8 atoms, 5×5×5 k-mesh, 6×6×6 k-mesh for the density and further k-points of its own for the field's response): 94 s on 16 vCPUs (AMD EPYC).", "Together these used 29 vCPU-minutes."]}}